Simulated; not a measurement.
{"series": "Adatoms on one layer of pseudomorphic Co on Cu(111)", "what_changes": "the adatom", "about": "These values are gathered from the members' own records, and the series may have further members that aren't given here. A pair of members is compared in the methods that have both. The methods disagree on it if two put it in opposite orders, each by more than any stated margin, and it's otherwise too close to tell if one is within that margin. Signs are counted likewise. A percentage is null where the mean size is within the margin. Agreement between methods doesn't show that they're right.", "quantities": [{"quantity": "barrier for hopping, in the easiest direction, in eV", "methods_and_checks": ["Plane-wave PAW in the DFT code. Sites and paths were searched on a learned potential that was corrected to each member's first method, and were converged in every semilocal one, while any hybrid's values are single points. A barrier for hopping is the highest saddle on the lowest route that was found from the adatom's lowest site to a copy of it, less that site's energy. On flat faces, mostly of metals, r²SCAN+rVV10's barriers have a median error of 26% against 87 measurements, which misses our mark of 20%. No strained, capped, alloyed or partly covered metal was among them."], "members": [{"member": "Co", "PBEsol": 0.127, "r²SCAN+rVV10": 0.081, "RPBE": 0.096}, {"member": "Cu", "PBEsol": 0.056, "r²SCAN+rVV10": 0.044, "RPBE": 0.05}, {"member": "Mo", "PBEsol": 0.362, "r²SCAN+rVV10": 0.333, "RPBE": 0.335}, {"member": "Ru", "PBEsol": 0.085, "r²SCAN+rVV10": 0.047, "RPBE": 0.061}], "agreement": {"margin": 0.02, "all methods": {"on_each_member's_sign": {"agree": 4, "disagree": 0}, "on_each_pair's_order": {"agree": 5, "disagree": 0, "too_close_to_tell": 1}}, "r²SCAN+rVV10 against PBEsol": {"on_each_member's_sign": {"agree": 4, "disagree": 0}, "on_each_pair's_order": {"agree": 5, "disagree": 0, "too_close_to_tell": 1}, "mean_difference": -0.0312, "mean_absolute_difference_as_percent_of_the_mean_size": 19.8, "mean_absolute_difference_in_changes_between_members_as_percent_of_their_mean_size": 11.6}, "RPBE against PBEsol": {"on_each_member's_sign": {"agree": 4, "disagree": 0}, "on_each_pair's_order": {"agree": 5, "disagree": 0, "too_close_to_tell": 1}, "mean_difference": -0.022, "mean_absolute_difference_as_percent_of_the_mean_size": 14.0, "mean_absolute_difference_in_changes_between_members_as_percent_of_their_mean_size": 8.1}}}, {"quantity": "adsorption energy, in eV", "methods_and_checks": ["Plane-wave PAW in the DFT code. Sites and paths were searched on a learned potential that was corrected to each member's first method, and were converged in every semilocal one, while any hybrid's values are single points. An adsorption energy is from the clean slab and the free atom, and is negative where the atom binds. Against 26 measured adsorption energies of metal atoms, nearly all on metals, r²SCAN+rVV10's median error is 26% (0.53 eV; always guessing the measured median gives 15%), and it binds too strongly in 21. That misses our mark of 10%."], "members": [{"member": "Co", "PBEsol": -5.055, "r²SCAN+rVV10": -4.406, "RPBE": -3.839}, {"member": "Cu", "PBEsol": -3.566, "r²SCAN+rVV10": -3.623, "RPBE": -2.779}, {"member": "Mo", "PBEsol": -5.833, "r²SCAN+rVV10": -4.114, "RPBE": -4.23}, {"member": "Ru", "PBEsol": -6.001, "r²SCAN+rVV10": -5.545, "RPBE": -4.707}], "agreement": {"margin": 0.02, "all methods": {"on_each_member's_sign": {"agree": 4, "disagree": 0}, "on_each_pair's_order": {"agree": 5, "disagree": 1}}, "r²SCAN+rVV10 against PBEsol": {"on_each_member's_sign": {"agree": 4, "disagree": 0}, "on_each_pair's_order": {"agree": 5, "disagree": 1}, "mean_difference": 0.692, "mean_absolute_difference_as_percent_of_the_mean_size": 14.1, "mean_absolute_difference_in_changes_between_members_as_percent_of_their_mean_size": 68.3}, "RPBE against PBEsol": {"on_each_member's_sign": {"agree": 4, "disagree": 0}, "on_each_pair's_order": {"agree": 6, "disagree": 0}, "mean_difference": 1.23, "mean_absolute_difference_as_percent_of_the_mean_size": 24.0, "mean_absolute_difference_in_changes_between_members_as_percent_of_their_mean_size": 31.3}}}]}